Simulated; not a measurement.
{"formula": "Sr3PbTe4", "space_group": "Pmmm", "property": "refractive index and optical absorption", "method": {"name": "r²SCAN with spin–orbit coupling, by independent particles, with the shift that would give HSE06's gap without the coupling, and without excitons, local fields or phonons", "program": "dft", "known_error": "In our tests it missed 15 measured gaps of compounds of Tl, Pb or Bi by 0.4 eV on average, mostly too low, and eight refractive indices were 4% too high."}, "notes": ["Each transition is smeared by 0.1 eV, which limits how well an onset is placed.", "The remaining notes are on the crystal's structure and ground state.", "Without spin–orbit coupling, the gap in r²SCAN+rVV10 of a compound of Pb, Bi or Po can be far wider than the real one, as it is in PbTe and Bi₂Te₃.", "With spin–orbit coupling a gap in r²SCAN+rVV10 is usually too narrow, so it needn't be nearer the real one than the gap without."], "values": {"refractive_index_at_long_wavelengths": 2.83, "electronic_permittivity": 8.02, "refractive_index_at_589_nm": 3.56, "refractive_index_at_589_nm_by_polarisation": {"along a": 3.37, "along b": 4.16, "along c": 3.17}, "birefringence_at_long_wavelengths": 0.316, "birefringence_at_589_nm": 0.989, "abbe_number": null, "onset_of_direct_absorption_at_1_per_μm_eV": 1.81, "onset_above_band_gap_eV": 0.1, "onset_of_direct_absorption_at_10_per_μm_eV": 1.9, "direct_absorption_at_589_nm_per_μm": 20, "efficiency_of_an_ideal_solar_cell_0.5_μm_thick_by_direct_absorption_percent": 25.0}, "structure": {"cell": {"a": 4.687, "b": 6.623, "c": 9.388}, "sites": [["Sr", "1a", 0, 0, 0], ["Sr", "2t", 0.5, 0.5, 0.2515], ["Pb", "1c", 0, 0, 0.5], ["Te", "1e", 0, 0.5, 0], ["Te", "1g", 0, 0.5, 0.5], ["Te", "2s", 0.5, 0, 0.2538]], "relaxed_in": "r²SCAN+rVV10", "starting_structure": "a guess, made by putting other elements into another crystal's structure, and relaxing or resizing it with learned potentials"}, "ground_state": {"method": "r²SCAN+rVV10", "program": "dft", "energy_above_hull_meV_per_atom": 12, "magnetic_order": "none"}, "notes_on_the_results": {"notes": ["Every transition is moved up by 0.20 eV, which without the coupling would make the least direct gap 2.18 eV, as in HSE06. The coupling narrows r²SCAN's least direct gap by 0.37 eV, to 1.62 eV, which the shift makes 1.81 eV. It narrows r²SCAN's band gap by 0.47 eV, and the same change turns the 2.18 eV in HSE06 into 1.71 eV.", "The absorption at 589 nm is rough: near that height above the edge, a sum on this k-mesh without the coupling is up to 30% off the converged absorption.", "Some polarisation reaches 1 per μm at 1.81 eV, and at 2.06 eV all of them do, a spread of 0.25 eV. By axis, it is first reached at 1.88 eV along a, 1.81 eV along b and 2.06 eV along c.", "Up to 9 eV, the mean ε₂, smoothed by 0.1 eV, has peaks of 7.1 at 2.1 eV, 5.6 at 2.7 eV and 10 at 4.4 eV.", "Light of 589 nm lies above the direct gap, so the index there is the real part of a complex one, which we haven't tested and which can change fast with the wavelength. The mean index doesn't rise from 656 nm to 486, where it is 3.74 and 3.13, so it has no Abbe number.", "The mean indices, the absorption, its onsets and the efficiency are from n and k averaged over the three principal polarisations, whose permittivities are the eigenvalues of the complex tensor. The electronic permittivity is the mean of those eigenvalues in the static limit, and so needn't be the mean index squared. At 589 nm the three polarisations have indices of 3.17, 3.37 and 4.16, and coefficients 4πk/λ of 1.2, 3.1 and 56 per μm. Where the polarisations differ much, a real film or powder can be far from their mean, depending on its grains' size and orientation.", "Sunlight (AM1.5G) offers 22.1 mA/cm² above the band gap of 1.71 eV, of which a film 500 nm thick on a mirror, with no reflection at its front, absorbs 19.3 by direct transitions. With only the radiative loss of a perfect absorber with that gap, a film's efficiency would be 25.0%.", "Without the coupling, by the same functional and shift, absorption would reach 1 per μm at 2.18 eV, which is at its band gap of 2.18 eV; the spread between polarisations would be 0.72 eV; the index at 589 nm would be 3.36; a film's efficiency would be 19.0%."]}, "run_times": {"this_property": ["r²SCAN single point, 2 runs (8 atoms): 9 s (36 k-points) and 18 s (120 k-points) on 4 vCPUs (Intel Xeon).", "r²SCAN single point with band energies, 6 runs (8 atoms, 36 k-points): from 12 s (bands at 10 k-points) to 28 s (bands at 69 k-points) on 4 vCPUs (Intel Xeon), summing to 1.7 min.", "HSE06 single point with band energies (8 atoms, 32 k-points, bands at 5 k-points): 21 s on 16 vCPUs (Intel Xeon).", "r²SCAN+SOC single point with band energies (8 atoms, 36 k-points, with a search for the band edges over many further k-points): 12 s on 16 vCPUs (Intel Xeon).", "r²SCAN+SOC single point with independent-particle optics (8 atoms, 108 k-points, 2,916-point k-mesh for the optics, 238 bands): 11 min on 16 vCPUs (Intel Xeon).", "r²SCAN single point with independent-particle optics (8 atoms, 108 k-points, 2,916-point k-mesh for the optics, 119 bands): 3.8 min on 16 vCPUs (Intel Xeon).", "r²SCAN single point with independent-particle optics (8 atoms, 60 k-points, 30-point k-mesh for the optics, 119 bands, k·p interpolation between the k-points): 93 s on 4 vCPUs (Intel Xeon).", "Together these used 4.4 vCPU-hours."]}}